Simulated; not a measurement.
{"formula": "Li2ScTiS4", "space_group": "P2/m", "property": "relaxed structure and formation energy", "method": {"name": "r²SCAN", "program": "dft", "known_error": "On compounds other than oxides and halides in our tests, it missed measured formation enthalpies by 0.06 eV per atom and volumes by 1.6% on average. Its competing phases and elements may have used any of our builds. Put on one zero, their energies agreed within 0.13 meV per atom in nine of ten, but about one magnetic run in fifty ended in another state."}, "notes": ["A learned potential took the relaxation's first steps, and DFT finished it. No distortion of lower symmetry was looked for, except any that an order of spins or orbitals brings, so the crystal may be unstable against one.", "The hull is built from a list of measured and predicted phases of these elements, in the same method. Most of those were relaxed by a learned potential and then loosely by DFT, which in a few left the potential's cell as it was.", "In our tests the cohesive energies of 22 transition metals missed by 0.4 eV per atom on average, and a compound carries its elements' errors in proportion.", "The states at the Fermi level are averaged over about 0.1 eV.", "A label such as Li1 counts that element's sites, in the structure's order.", "The formation energy is relative to bcc Li, hcp Sc (ferromagnetic in r²SCAN, unlike the real metal; the moments lower that metal by about 40 meV per Sc atom), ω-Ti (lower in r²SCAN than its usual form) and orthorhombic S₈.", "Our list of phases has no other structure of this formula, so none was compared.", "Without a U, r²SCAN can turn an insulating sulfide or selenide with moments into a metal, as r²SCAN did GaV₄S₈ in our tests, though most such metals had no gap in HSE06 either.", "r²SCAN can give a metal moments that are too large, or that the real one lacks, and can choose the wrong order."], "caution": "Some of these results are doubtful; see the notes after them.", "structure": {"cell": {"a": 6.258, "b": 3.607, "c": 6.426, "beta": 109}, "sites": [["Li", "1a", 0, 0, 0], ["Li", "1e", 0.5, 0.5, 0], ["Sc", "1f", 0, 0.5, 0.5], ["Ti", "1g", 0.5, 0, 0.5], ["S", "2m", 0.2536, 0, 0.7408], ["S", "2n", 0.2622, 0.5, 0.2649]], "relaxed_in": "r²SCAN", "before_relaxation": {"source": "a calculated one from the Alexandria database", "space_group": "P2/m", "cell": {"a": 6.237, "b": 3.585, "c": 6.445, "beta": 108.76}, "sites": [["Li", "1a", 0, 0, 0], ["Li", "1e", 0.5, 0.5, 0], ["Sc", "1f", 0, 0.5, 0.5], ["Ti", "1g", 0.5, 0, 0.5], ["S", "2m", 0.2556, 0, 0.7413], ["S", "2n", 0.2619, 0.5, 0.2628]]}}, "values": {"formation_energy_eV_per_atom": -1.804, "energy_above_hull_meV_per_atom": 24, "cohesive_energy_eV_per_atom": 4.76, "band_gap_eV": 0.0, "states_at_fermi_level_per_eV_per_atom": 0.15, "unenhanced_sommerfeld_coefficient_mJ_per_K2_per_mol_of_atoms": 0.35, "density_g_per_cm3": 2.84, "volume_Å3_per_atom": 17.14, "magnetic_order": "ferromagnetic", "kind_of_order_is_decided_in_this_method": false, "net_moment_μB_per_formula_unit": 1.0, "dimensions_of_bonding": 3, "is_polar": false, "nearest_neighbours_Å": {"Ti–S": 2.51, "Sc–S": 2.56, "Li–S": 2.59}, "neighbours": {"Li1": "6 S at 2.65 Å [LiS₆ octahedron, angles 86 to 94°]", "Li2": "6 S (4 at 2.59 and 2 at 2.60 Å) [LiS₆ octahedron, angles 86 to 94°]", "Sc": "6 S (4 at 2.56 and 2 at 2.57 Å) [ScS₆ octahedron]", "Ti": "6 S (4 at 2.51 and 2 at 2.52 Å) [TiS₆ octahedron]", "S1": "1 Ti at 2.52 Å, 2 Sc at 2.56 Å and 3 Li (2 at 2.59 and 1 at 2.65 Å)", "S2": "2 Ti at 2.51 Å, 1 Sc at 2.57 Å and 3 Li (1 at 2.60 and 2 at 2.65 Å)"}, "shortest_distances_of_other_pairs_Å": {"Li–Li": 3.61, "Sc–Sc": 3.61, "Ti–Ti": 3.61, "Sc–Ti": 3.61, "Li–Sc": 3.68, "Li–Ti": 3.68}, "lowest_mixture_of_other_formulas": [{"formula": "LiScS2", "space_group": "R-3m", "share_of_atoms": 0.5, "formation_energy_eV_per_atom": -2.023, "structure_is_from": "the Materials Project"}, {"formula": "LiTiS2", "space_group": "P-3m1", "share_of_atoms": 0.5, "formation_energy_eV_per_atom": -1.633, "structure_is_from": "the Materials Project"}], "energy_above_that_mixture_meV_per_atom": 24}, "notes_on_the_results": {"notes": ["Through its 6 S, Li1 shares edges with 6 Li, 4 Sc and 2 Ti, and corners with 6 Ti. Through its 6 S, Li2 shares edges with 6 Li, 2 Sc and 4 Ti, and corners with 6 Sc. Through its 6 S, Sc shares edges with 6 Li, 2 Sc and 4 Ti, and corners with 6 Li. Through its 6 S, Ti shares edges with 6 Li, 4 Sc and 2 Ti, and corners with 6 Li.", "The magnetic order is undecided, since the lowest states are too close to rank with confidence.", "It has no gap, as the valence and conduction bands overlap, by at least 0.44 eV."]}, "run_times": {"relaxation_and_ground_state": ["The learned potential PET-MAD, first guess at the structure, which DFT may not use (8 atoms): 10 s on 4 vCPUs (AMD EPYC).", "r²SCAN single point, 10 runs (8 atoms): from 10 s (240 k-points, light settings) to 23 s (250 k-points, spin-polarised, light settings) on 4 vCPUs (Intel Xeon), summing to 3.2 min.", "r²SCAN single point, 14 runs (spin-polarised): from 9 s (8 atoms, 672 k-points) to 43 s (32 atoms, 63 k-points, light settings) on 16 vCPUs, summing to 4.8 min.", "r²SCAN relaxation (8 atoms, 294 k-points, spin-polarised, 6 steps): 21 s on 16 vCPUs (Intel Xeon).", "r²SCAN single point with band energies, 4 runs (8 atoms, 672 k-points, spin-polarised): from 16 s (bands at 20 k-points) to 24 s (bands at 5 k-points) on 16 vCPUs (Intel Xeon), summing to 84 s.", "Together these used 2.0 vCPU-hours."]}}